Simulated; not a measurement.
{"formula": "Ba2HfSe3S", "space_group": "Immm", "property": "electric field gradients and quadrupole couplings", "method": {"name": "r²SCAN+rVV10", "program": "dft", "known_error": "In our tests on 74 crystals, 83 quadrupole couplings of various elements lay typically 10% from the measured ones, and within 25% four times in five, though small ones can be far off."}, "notes": ["The gradients are for atoms at rest. Vzz is the tensor's principal value of largest size. A coupling is the size of eQVzz/h, for the isotope's tabulated quadrupole moment Q (Stone, IAEA, INDC(NDS)-0833, 2021). A site's number counts its element's sites in the structure's order.", "Spin–orbit coupling is left out, which can move the gradients at and beside Hf. In our tests it moved some heavy elements' by next to nothing, and Bi's in Bi₂Se₃ by over half."], "caution": "The crystal's structure or ground state is in some doubt; see the notes after the results.", "values": {"sites": {"Ba": {"Vzz_1e21_V_per_m2": -3.19, "asymmetry": 0.02, "isotope": "137Ba", "quadrupole_coupling_size_MHz": 18.2, "highest_NQR_line_MHz": 9.1}, "Hf": {"Vzz_1e21_V_per_m2": -7.91, "asymmetry": 0.47, "isotope": "177Hf", "quadrupole_coupling_size_MHz": 645, "highest_NQR_line_MHz": 135}, "Se1": {"Vzz_1e21_V_per_m2": 2.71, "asymmetry": 0.43}, "Se2": {"Vzz_1e21_V_per_m2": -1.28, "asymmetry": 0.12}, "S": {"Vzz_1e21_V_per_m2": -1.1, "asymmetry": 0.25, "Vzz_axis": "along c", "isotope": "33S", "quadrupole_coupling_size_MHz": 1.84, "highest_NQR_line_MHz": 0.931}}}, "structure": {"cell": {"a": 4.93, "b": 5.135, "c": 16.386}, "sites": [["Ba", "4i", 0, 0, 0.3592], ["Hf", "2a", 0, 0, 0], ["Se", "2d", 0.5, 0, 0.5], ["Se", "4i", 0, 0, 0.1641], ["S", "2b", 0, 0.5, 0.5]], "relaxed_in": "r²SCAN+rVV10", "starting_structure": "a calculated one from the Alexandria database"}, "ground_state": {"method": "r²SCAN+rVV10", "program": "dft", "energy_above_hull_meV_per_atom": 24, "magnetic_order": "none"}, "notes_on_the_results": {"notes": ["By Löwdin's projections, S's p orbital along the axis of Vzz holds 1.61 electrons, and the two across it 1.57 each on average. These counts move charge from anions to cations, so they compare only between sites with like neighbours, and to about 0.03 electron. In our tests an imbalance of under 0.2 electron followed the gradient poorly.", "The remaining notes are on the crystal's structure and ground state.", "At its size, the gap in r²SCAN+rVV10 is typically 20 to 40% too narrow, by our tests, and can be under half the real one."]}, "run_times": {"this_property": ["r²SCAN+rVV10 single point with electric field gradients (7 atoms, 192 k-points): 16 s on 4 vCPUs (AMD EPYC).", "r²SCAN+rVV10 single point (7 atoms, 192 k-points): 20 s on 4 vCPUs (AMD EPYC).", "Together these used 2.4 vCPU-minutes."]}}